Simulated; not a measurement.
{"formula": "Sr2FeO4", "space_group": "P2_1/c", "property": "altermagnetism and spin splitting", "method": {"name": "r²SCAN+U (U = 2.5 eV on Fe)", "program": "dft", "known_error": "Its classing of a given order agreed with a second analysis for all 137 antiferromagnets in our tests, so it is as sure as the calculated order and structure."}, "notes": ["The remaining notes are on the crystal's structure and ground state.", "In our tests on oxides, the gap in r²SCAN with a U missed measured ones by 0.5 eV on average, and was about as often too wide as too narrow.", "r²SCAN+U can choose the wrong magnetic order, or give one to a crystal that really has none."], "caution": "The crystal's structure or ground state is in some doubt; see the notes after the results.", "values": {"is_altermagnet": false, "largest_spin_moment_within_a_sphere_μB": 3.01, "best_other_order_less_best_altermagnet_meV_per_magnetic_atom": -9.0}, "measured": ["Measured on Sr2FeO4 (I4/mmm): ordered moment 2.65 μB (for Fe, 1.8 K, neutron powder diffraction).", "Measured on Sr2FeO4 (I4/mmm): ordered moment 3.5 μB (for Fe, the largest in a cycloid that falls to 1.9 μB, at 1.8 K, by neutron diffraction, on a powder)."], "structure": {"cell": {"a": 6.024, "b": 7.29, "c": 10.713, "beta": 117.36}, "sites": [["Sr", "4e", 0.0098, 0.0084, 0.3012], ["Sr", "4e", 0.3047, 0.6513, 0.5702], ["Fe", "4e", 0.351, 0.2204, 0.5852], ["O", "4e", 0.1293, 0.1728, 0.1294], ["O", "4e", 0.2771, 0.1537, 0.926], ["O", "4e", 0.2822, 0.5146, 0.0872], ["O", "4e", 0.3152, 0.7339, 0.8215]], "relaxed_in": "r²SCAN+U (U = 2.5 eV on Fe)", "starting_structure": "a guess, made by putting other elements into another crystal's structure, and relaxing or resizing it with learned potentials"}, "ground_state": {"method": "r²SCAN+U", "program": "dft", "energy_above_hull_meV_per_atom": 86, "magnetic_order": "antiferromagnetic"}, "notes_on_the_results": {"notes": ["In the calculated order, spins are opposed in all of the Fe–Fe pairs at 4.46 Å and in half at 4.81 Å. The real crystal's pattern can be another.", "It isn't an altermagnet, since a translation takes one spin's atoms to the other's, which makes the two spins' bands the same at every k-point. Of the orders that were searched, the best altermagnet lies 9 meV per Fe higher. That compares the best order of each sort on the structure and k-points of the search's rougher runs, and so leaves out what each gains by relaxing.", "The remaining notes are on the crystal's structure and ground state.", "The crystal lies 86 meV per atom above another structure of this formula, one from the Materials Project in space group I4/mmm."]}}